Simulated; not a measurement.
{"material": "amorphous SiO₂/largely crystalline HfO₂ with an oxide layer of 50% La and 50% Lu, at 3.6×10¹⁴ cations/cm²", "family": "thinner and thicker dipole layers between amorphous silica and largely crystalline hafnia", "design": {"dopant": "Lu", "codopant": "La", "share": 50, "cations": 4}, "added_cations_1e14_per_cm2": {"La": 1.81, "Lu": 1.81}, "method": "Learned potentials made this structure. NEP89 quenched the two films, and PET-MAD relaxed them, and then, with every mass set to 25 u, melted the middle of the stack at 5000 K, held it at 3200 K for 4.5 ps, cooled it to 1400 K in 9 ps and then to 100 K, and relaxed it. r²SCAN at 500 eV (PAW, Γ point, dipole correction) then relaxed it for up to 12 steps, towards 0.12 eV/Å. Atoms tagged 0 stayed where the potentials put them, and those tagged 2 moved as one body. The undoped stacks' and crystalline oxides' values were calculated beforehand in the DFT code, with the same PAW files. A threshold shift is the vacuum step of a blank, which is the same stack with a layer of HfO₂, less this stack's. The blank's layer has as many cations as this one. What HSE06 adds to the blank is taken from a blank with eight. No cell was tested for whether bonds still join the silica to the hafnia.", "check_against_measurements": "At this dose the method failed its check. With La, Al and Y, mean shifts from the blank were 0.165 V off, where predicting no shift gives 0.166, though the three came out in the measured order. From the stack with no layer, which wasn't the check's zero, they were 0.05 V off. The measured values were interpolated or scaled from other doses, and the other elements and quantities are unchecked at this one. Measured with La alone, in other stacks: −55 mV for each 10¹⁴/cm² (Suarez-Segovia et al., IEEE Electron Device Letters), and −0.35 V from a cap of unknown dose (Sato et al., VLSI Symposium 2008). No measured shift was compared for Lu.", "limits": "There is no silicon channel, gate metal or fixed charge, and the layer was put at the interface by hand. The potentials have no explicit long-range electrostatics. PET-MAD's energies favour large dipoles more than r²SCAN's do, so it probably exaggerates differences between layers. The slab's free faces can set its gap. The melt's height is fixed by an assumed volume for each oxide, which the added thickness mostly repeats.", "note": "This is one small glass. Its step scatters from glass to glass by 0.6 to 1.2 V, depending on the layer, so only the mean of many is a prediction. A state's shares are as the DFT code divides it among the atoms, and another division would give other shares.", "zero_of_the_shifts": "The blank only adds HfO₂ to HfO₂, which should shift nothing, yet its vacuum step lies 0.21 ± 0.05 V from that of the stack with no layer, for an unknown cause. So the zero of these shifts is unsure by about that much, and those from the blank were mostly more negative than the measured ones.", "threshold_shift_of_all_cells_V": {"mean": -0.319, "standard_error": 0.07, "cells": 128, "mean_from_the_stack_with_no_layer": -0.106}, "r2SCAN": {"vacuum_step_hafnia_less_silica_eV": -1.086, "slab_gap_eV": 3.998, "highest_filled_state_shares": {"O": 0.86, "Si": 0.0, "Hf": 0.03, "Lu": 0.11, "La": 0.01}, "lowest_empty_state_shares": {"O": 0.39, "Si": 0.0, "Hf": 0.61, "Lu": 0.0, "La": 0.0}, "threshold_shift_V": -0.325, "largest_force_left_eV_per_angstrom": 0.227, "dopants": {"La": {"effective_coordination_number": 4.73, "oxygen_bond_angstrom": 2.375, "share_of_its_oxygens_on_Si": 0.44, "share_of_its_oxygens_on_Hf": 0.56}, "Lu": {"effective_coordination_number": 5.21, "oxygen_bond_angstrom": 2.19, "share_of_its_oxygens_on_Si": 0.18, "share_of_its_oxygens_on_Hf": 0.82}}, "Si_O_Si_bridges": 42, "oxygens_on_one_Si": 11, "O_O_bonds": 0}, "structure_from_the_learned_potentials": {"cell_angstrom": [10.5, 10.5, 28.0], "elements": "O Si O Si O O Si Si O Si O Si O O O O Si O O O O Si Si O O O Si O O O O O Si O O O O Si O O O O Si O O Si Si Si O O O Si O O Si O O O O O O Si Si O O O O O Si Si Si Si O Hf O O Hf O O O Hf Hf O O O Hf O Hf O Hf O O Hf O O O O Hf O O O O O Hf Hf O O Hf Hf O O Hf Hf O Hf O O Hf O O O O O O O O Hf O Hf O Hf O O O O O O Hf O O O Hf Hf Hf Lu O O O O La O Lu La O", "tags": "0011100001111100010101111001100101010111011010111111001101100000000000111122222221121211112122221211111121212222222221211112222111221212111121111111111111", "positions_angstrom": [[10.264, 2.8, 5.354], [2.263, 7.018, 6.899], [3.308, 5.053, 12.945], [7.433, 0.272, 12.156], [3.765, 6.971, 10.968], [3.798, 2.827, 8.143], [10.419, 5.594, 7.394], [8.931, 3.667, 5.863], [3.517, 6.931, 5.895], [7.211, 2.291, 16.424], [4.836, 1.499, 10.048], [3.744, 2.651, 9.745], [8.28, 4.14, 11.349], [4.501, 9.388, 10.405], [2.628, 7.058, 8.479], [5.298, 7.05, 7.719], [6.586, 6.3, 8.312], [6.985, 6.191, 12.254], [7.691, 7.498, 8.377], [8.913, 6.508, 10.457], [1.378, 5.684, 6.715], [6.18, 10.394, 14.803], [4.299, 8.52, 11.802], [9.01, 2.303, 9.694], [0.563, 0.228, 10.895], [4.754, 1.205, 6.202], [3.985, 2.627, 6.539], [6.855, 0.028, 10.652], [2.0, 1.317, 12.739], [5.816, 10.239, 8.173], [1.142, 0.468, 5.984], [7.776, 6.38, 14.815], [9.658, 3.0, 8.424], [0.382, 4.658, 14.602], [2.437, 2.69, 5.991], [2.272, 2.168, 10.208], [10.167, 6.987, 8.171], [7.668, 5.582, 10.985], [4.047, 4.069, 10.528], [6.237, 0.466, 13.274], [7.506, 3.908, 5.077], [1.361, 8.281, 10.453], [5.496, 0.028, 9.788], [3.308, 9.922, 7.294], [0.115, 2.773, 11.621], [5.055, 7.336, 6.132], [0.488, 9.542, 9.815], [9.052, 7.51, 9.219], [6.559, 5.598, 9.768], [8.291, 1.643, 12.149], [9.479, 8.987, 9.706], [3.302, 5.223, 11.403], [1.452, 8.335, 6.39], [1.031, 9.946, 8.391], [2.325, 7.054, 10.036], [5.652, 8.346, 12.597], [5.306, 8.948, 5.908], [1.888, 5.599, 10.611], [5.743, 2.3, 17.196], [5.923, 6.235, 5.266], [10.247, 4.506, 8.576], [1.723, 9.815, 6.969], [6.281, 4.722, 5.838], [6.855, 5.044, 7.327], [4.933, 3.802, 5.91], [8.547, 2.899, 7.246], [9.44, 5.187, 6.173], [0.447, 2.175, 7.839], [0.943, 2.064, 6.27], [4.836, 10.209, 6.867], [1.279, 1.662, 11.385], [9.038, 2.739, 11.261], [4.3, 7.628, 18.554], [10.033, 6.38, 14.888], [0.612, 6.395, 22.86], [0.607, 8.837, 22.922], [9.362, 2.449, 22.499], [2.358, 6.444, 20.901], [4.108, 6.394, 22.858], [2.359, 1.197, 20.917], [2.358, 7.69, 22.49], [4.107, 3.839, 17.379], [7.33, 3.548, 15.451], [9.358, 9.169, 21.108], [5.628, 5.161, 17.146], [5.861, 2.449, 22.499], [9.568, 8.374, 15.791], [5.773, 0.956, 18.788], [1.072, 10.085, 15.078], [2.474, 6.49, 18.654], [5.856, 6.448, 20.901], [2.339, 0.308, 17.143], [0.611, 5.032, 21.383], [2.359, 3.915, 21.102], [7.61, 8.837, 22.923], [0.61, 3.594, 22.918], [7.636, 0.284, 19.334], [9.359, 7.693, 22.492], [4.07, 10.43, 19.24], [1.368, 7.134, 14.728], [1.946, 8.124, 17.612], [3.835, 2.455, 18.763], [3.329, 3.252, 15.665], [9.346, 6.416, 18.743], [4.109, 10.284, 21.399], [0.596, 2.497, 18.631], [9.362, 6.445, 20.904], [9.473, 1.318, 18.778], [7.61, 10.285, 21.402], [5.861, 3.92, 21.104], [7.611, 1.152, 22.876], [2.36, 2.447, 22.5], [0.609, 10.284, 21.4], [9.363, 3.915, 21.1], [7.613, 5.031, 21.381], [0.613, 1.15, 22.876], [4.107, 8.835, 22.92], [7.972, 9.079, 16.967], [4.111, 1.149, 22.875], [0.604, 10.446, 19.255], [4.116, 5.158, 19.256], [9.381, 5.614, 16.876], [8.224, 2.469, 17.67], [5.86, 9.173, 21.112], [7.613, 3.594, 22.914], [5.86, 1.201, 20.917], [5.859, 7.691, 22.49], [0.652, 5.678, 19.207], [7.527, 7.777, 13.31], [8.362, 9.538, 12.599], [4.109, 5.031, 21.383], [2.358, 9.17, 21.108], [7.629, 5.358, 19.264], [9.36, 1.196, 20.918], [9.476, 8.293, 18.292], [7.608, 6.397, 22.854], [9.409, 0.112, 17.175], [2.151, 1.339, 18.854], [2.724, 5.357, 17.052], [4.658, 10.318, 15.347], [4.109, 3.592, 22.916], [7.487, 5.309, 16.337], [0.527, 9.39, 16.881], [5.802, 6.376, 18.804], [2.321, 5.148, 14.831], [6.938, 8.954, 15.051], [7.238, 0.859, 15.648], [3.022, 8.937, 12.639], [6.052, 9.87, 17.584], [0.754, 8.928, 13.173], [7.182, 7.243, 17.539], [3.942, 9.314, 17.326], [2.794, 1.157, 14.803], [9.541, 7.265, 13.162]]}, "structure_after_r2SCAN": {"cell_angstrom": [10.5, 10.5, 28.0], "elements": "O Si O Si O O Si Si O Si O Si O O O O Si O O O O Si Si O O O Si O O O O O Si O O O O Si O O O O Si O O Si Si Si O O O Si O O Si O O O O O O Si Si O O O O O Si Si Si Si O Hf O O Hf O O O Hf Hf O O O Hf O Hf O Hf O O Hf O O O O Hf O O O O O Hf Hf O O Hf Hf O O Hf Hf O Hf O O Hf O O O O O O O O Hf O Hf O Hf O O O O O O Hf O O O Hf Hf Hf Lu O O O O La O Lu La O", "tags": "0011100001111100010101111001100101010111011010111111001101100000000000111122222221121211112122221211111121212222222221211112222111221212111121111111111111", "positions_angstrom": [[10.264, 2.8, 5.354], [2.263, 7.018, 6.899], [3.371, 5.106, 12.941], [7.436, 0.27, 12.152], [3.826, 6.932, 10.915], [3.798, 2.827, 8.143], [10.419, 5.594, 7.394], [8.931, 3.667, 5.863], [3.517, 6.931, 5.895], [7.114, 2.364, 16.565], [4.836, 1.473, 10.042], [3.753, 2.632, 9.748], [8.358, 4.138, 11.273], [4.543, 9.349, 10.39], [2.628, 7.058, 8.479], [5.298, 7.05, 7.719], [6.586, 6.3, 8.312], [7.137, 6.144, 12.34], [7.691, 7.498, 8.377], [8.939, 6.554, 10.471], [1.378, 5.684, 6.715], [6.235, 10.47, 14.842], [4.383, 8.454, 11.771], [9.065, 2.26, 9.695], [0.605, 0.194, 10.92], [4.754, 1.205, 6.202], [3.985, 2.627, 6.539], [6.868, 0.025, 10.646], [2.026, 1.217, 12.803], [5.816, 10.239, 8.173], [1.142, 0.468, 5.984], [7.88, 6.491, 14.929], [9.658, 3.0, 8.424], [0.555, 4.808, 14.725], [2.437, 2.69, 5.991], [2.301, 2.142, 10.267], [10.167, 6.987, 8.171], [7.727, 5.588, 10.996], [4.07, 4.046, 10.529], [6.24, 0.438, 13.277], [7.506, 3.908, 5.077], [1.375, 8.264, 10.446], [5.511, 0.013, 9.784], [3.308, 9.922, 7.294], [0.134, 2.699, 11.679], [5.055, 7.336, 6.132], [0.503, 9.528, 9.82], [9.056, 7.53, 9.212], [6.588, 5.632, 9.795], [8.254, 1.665, 12.144], [9.485, 9.009, 9.685], [3.351, 5.226, 11.389], [1.452, 8.335, 6.39], [1.031, 9.946, 8.391], [2.344, 7.043, 10.039], [5.742, 8.279, 12.555], [5.306, 8.948, 5.908], [1.92, 5.59, 10.623], [5.606, 2.365, 17.244], [5.923, 6.235, 5.266], [10.247, 4.506, 8.576], [1.723, 9.815, 6.969], [6.281, 4.722, 5.838], [6.855, 5.044, 7.327], [4.933, 3.802, 5.91], [8.547, 2.899, 7.246], [9.44, 5.187, 6.173], [0.447, 2.175, 7.839], [0.943, 2.064, 6.27], [4.836, 10.209, 6.867], [1.318, 1.61, 11.443], [9.07, 2.713, 11.257], [4.483, 7.841, 18.7], [10.157, 6.51, 15.002], [0.781, 6.574, 23.022], [0.776, 9.016, 23.083], [9.53, 2.628, 22.661], [2.526, 6.624, 21.063], [4.276, 6.573, 23.02], [2.527, 1.376, 21.079], [2.526, 7.87, 22.652], [4.167, 4.044, 17.456], [7.522, 3.673, 15.775], [9.527, 9.348, 21.27], [5.786, 5.274, 17.344], [6.029, 2.628, 22.661], [9.718, 8.508, 15.876], [6.117, 1.086, 18.913], [1.223, 10.218, 15.187], [2.652, 6.693, 18.8], [6.024, 6.628, 21.062], [2.439, 0.504, 17.279], [0.78, 5.211, 21.545], [2.527, 4.094, 21.264], [7.778, 9.016, 23.085], [0.778, 3.773, 23.08], [7.837, 0.212, 19.537], [9.527, 7.872, 22.654], [4.278, 10.729, 19.353], [1.477, 7.304, 14.853], [2.113, 8.33, 17.775], [3.661, 2.859, 18.883], [3.408, 3.482, 15.707], [9.54, 6.549, 18.903], [4.278, 10.463, 21.561], [0.596, 2.6, 18.72], [9.53, 6.624, 21.066], [9.585, 1.35, 18.934], [7.779, 10.464, 21.564], [6.029, 4.099, 21.266], [7.779, 1.331, 23.038], [2.528, 2.626, 22.661], [0.778, 10.463, 21.562], [9.531, 4.094, 21.262], [7.781, 5.21, 21.543], [0.781, 1.329, 23.038], [4.276, 9.014, 23.082], [8.129, 9.154, 17.029], [4.279, 1.328, 23.037], [0.714, 10.589, 19.419], [4.264, 5.384, 19.414], [9.521, 5.775, 17.017], [7.906, 2.243, 18.002], [6.029, 9.352, 21.274], [7.781, 3.773, 23.076], [6.028, 1.38, 21.079], [6.027, 7.87, 22.652], [0.844, 5.836, 19.356], [7.623, 7.791, 13.344], [8.385, 9.552, 12.584], [4.277, 5.21, 21.544], [2.527, 9.349, 21.27], [7.797, 5.535, 19.41], [9.528, 1.375, 21.08], [9.643, 8.404, 18.38], [7.776, 6.576, 23.016], [9.526, 0.23, 17.265], [2.24, 1.542, 18.995], [2.886, 5.629, 17.147], [4.718, 10.408, 15.417], [4.277, 3.771, 23.077], [7.617, 5.501, 16.514], [0.683, 9.529, 16.982], [5.939, 6.539, 18.969], [2.486, 5.36, 14.891], [7.056, 9.069, 15.103], [7.211, 1.057, 15.613], [3.099, 8.811, 12.617], [6.26, 10.054, 17.659], [0.893, 9.05, 13.257], [7.289, 7.388, 17.644], [4.099, 9.552, 17.498], [2.855, 1.355, 14.93], [9.657, 7.365, 13.262]]}, "run_times": ["melt and quench of 2 cells with the learned potential PET-MAD, 64 runs (154 atoms): 2,233 to 4,545 s each on 4 vCPUs (AMD EPYC, Intel Xeon).", "r²SCAN relaxation, 128 runs (154 atoms): 103 to 852 s each on 16 vCPUs (AMD EPYC, Intel Xeon).", "HSE06 single point, 4 runs (154 atoms): 422 to 694 s each on 16 vCPUs (AMD EPYC)."]}